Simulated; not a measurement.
{"series": "Films of LuPdAl (space group P-62m) with diffuse faces", "what_changes": "the face and the current's direction", "about": "These values are gathered from the members' own records, and the series may have further members that aren't given here. A pair of members is compared in the methods that have both. The methods disagree on it if two put it in opposite orders, each by more than any stated margin, and it's otherwise too close to tell if one is within that margin. Signs are counted likewise. A percentage is null where the mean size is within the margin. Agreement between methods doesn't show that they're right.", "quantities": [{"quantity": "the resistivity at 10 nm and 295 K, in µΩ cm", "methods_and_checks": ["Plane-wave PAW DFT, on perfect crystals, each at its functional's own 0 K lattice. Each film or square line is a flawless single crystal at 295 K, with the bulk's bands, and with walls that are assumed to scatter every electron diffusely. Grain boundaries, liners, surface states and confinement are left out, so the narrowest widths only show that model's limit. It's solved in the relaxation-time approximation, in which each state takes the transport time of the nearest patch of the Fermi surface in the bulk's full Boltzmann solution for scattering by phonons. A mean is over 192 evenly spread orientations, as for long grains in series. This model passed its lab check on elemental metals' films. With diffuse faces the main method differed from 16 measured rises in resistivity of thin single-crystal films, of 6 elemental metals and nearly all from one laboratory, by 39% on average (12 too low), where our limit for passing is 50%, and gave about half of the one magnet's. It differed from 12 less certain values by a factor of 1.5 on average. An earlier study of this model missed a stricter limit on more films. Lines are unchecked. No compound has a firm check. The indices count a conventional cell whose a, b and c are 7.09, 7.09 and 3.90 Å. In RPBE the program warned that its phonons hadn't converged with their meshes. Its lattice has imaginary harmonic phonons at 295 K in r²SCAN and r²SCAN with spin–orbit coupling, of up to 1.6i meV. Whether the real crystal keeps this structure wasn't calculated."], "members": [{"member": "(0001), with the current along [11-20]", "PBEsol": 45.1, "RPBE": 44.5}, {"member": "(0001), with the current at right angles to [11-20]", "PBEsol": 45.1, "RPBE": 44.5}, {"member": "(10-10), with the current along [0001]", "PBEsol": 18.1, "RPBE": 20.5}, {"member": "(10-10), with the current at right angles to [0001]", "PBEsol": 47.5, "RPBE": 47.4}, {"member": "(11-20), with the current along [0001]", "PBEsol": 18.2, "RPBE": 20.6}, {"member": "(11-20), with the current at right angles to [0001]", "PBEsol": 48.5, "RPBE": 48.7}, {"member": "(10-11), with the current along [-12-10]", "PBEsol": 46.7, "RPBE": 46.5}, {"member": "(10-11), with the current at right angles to [-12-10]", "PBEsol": 42.2, "RPBE": 43.0}], "agreement": {"margin": 0.4, "RPBE against PBEsol": {"on_each_member's_sign": {"agree": 8, "disagree": 0}, "on_each_pair's_order": {"agree": 26, "disagree": 0, "too_close_to_tell": 2}, "mean_difference": 0.537, "mean_absolute_difference_as_percent_of_the_mean_size": 2.3, "mean_absolute_difference_in_changes_between_members_as_percent_of_their_mean_size": 10.5}}}]}